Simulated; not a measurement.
{"formula": "CrCl2", "space_group": "Pnnm", "property": "relaxed structure and ground state", "method": {"name": "PBE+D3", "program": "dft", "in_general": "The crystal is relaxed with density functional theory in a plane-wave PAW code, using PBE+D3, with spin. That is PBE, a GGA functional, with the D3(BJ) correction for dispersion forces. DFT starts from a learned potential's guess (PET-MAD or PET-OMat) where that lies near the starting structure, and from the starting structure too where the guess goes far. A few collinear magnetic orders are tried wherever a moment survives, and the relaxation keeps the starting symmetry unless such an order lowers it. All this is at 0 K, for perfectly ordered crystals, without zero-point energy, spin–orbit coupling or a Hubbard U."}, "caution": "Some of these results are doubtful; see the notes after them.", "values": {"volume_Å3_per_atom": 21.42, "density_g_per_cm3": 3.18, "formation_energy_eV_per_atom": -1.071, "band_gap_eV": 0.8, "least_direct_gap_eV": 0.82, "magnetic_order": "antiferromagnetic", "net_spin_moment_μB_per_formula_unit": 0.0, "largest_atomic_spin_moment_μB": 3.28}, "structure": {"cell": {"a": 5.824, "b": 6.495, "c": 3.398}, "sites": [["Cr", "2a", 0, 0, 0], ["Cl", "4g", 0.2659, 0.3578, 0]], "relaxed_in": "PBE+D3", "starting_structure": "a measured one from the Crystallography Open Database", "before_relaxation": {"space_group": "Pnnm", "cell": {"a": 5.957, "b": 6.621, "c": 3.48}, "sites": [["Cr", "2a", 0, 0, 0], ["Cl", "4g", 0.27, 0.359, 0]]}}, "measured": ["Measured at an unlisted temperature: a = 5.957 Å, b = 6.621 Å and c = 3.480 Å (Tracy et al., Acta Crystallographica 14, 927, 1961; COD 2310476). The relaxed volume is 6.3% smaller. In the measured cell, the relaxed fractional coordinates put every atom within 0.03 Å of its measured place."], "notes_on_the_results": {"notes": ["Relaxed CrCl₂: space group Pnnm, 6 atoms in the primitive cell, 21.42 Å³ per atom, 3.18 g/cm³", "Neighbours: Cr has 6 Cl (4 at 2.37 and 2 at 2.79 Å) [CrCl₆ octahedron, uneven bonds]. Cl has 3 Cr (2 at 2.37 and 1 at 2.79 Å, the nearest two 92° apart). The shortest Cr–Cr distance is 3.40 Å.", "Formation energy: −1.071 eV per atom, from antiferromagnetic bcc Cr (space group Im-3m) and Cl₂ molecules.", "D3's coefficients for Cr aren't steady in this crystal. As its lengths go from 85% to 102%, their change moves D3's energy by 104 meV per atom, by the program s-dftd3. In our tests of HSE06+D3, crystals in which it moved by over 8 meV per atom typically came out 2% larger in volume than in r²SCAN+rVV10, and others 3% smaller. So this cell and its energy may be false.", "Magnetism: antiferromagnetic, with no net moment. Spins are opposed in all of the Cr–Cr pairs at 3.40 Å and in half at 4.68 Å. The spins form (001) layers 1.7 Å apart, two up and two down. The moments within atomic spheres, whose radii are about 0.4 of each atom's shortest bond and so grow with it, are Cr ±3.28 μB.", "This is the lowest state found from 14 collinear starts. On the structure relaxed from parallel spins, rougher runs with fewer k-points give the states these energies in meV per Cr, by the share of Cr–Cr pairs that are opposed: all at 3.49 Å, all at 5.82 Å and all at 6.41 Å, −22; this order (all at 3.49 Å, none at 5.82 Å and none at 6.41 Å), −19.9; all at 3.49 Å, half at 5.82 Å and half at 6.41 Å, −18.8; all at 3.49 Å, none at 5.82 Å and half at 6.41 Å, −18.5; parallel, 0. With each relaxed and with the full k-points, this state lies 33 meV per Cr below parallel spins. The order that is lowest in the list ends 0.4 meV per Cr above this one. The list leaves out further states, from −18.4 up.", "This order shifts atoms by up to 0.05 Å, which is averaged out in the structure above.", "Band gap (PBE+D3): 0.80 eV, indirect. The least direct gap is 0.82 eV. That is in the zone of the magnetic cell, which is twice as large as the crystal's primitive cell and folds its bands."], "on_the_method": {"caveats": ["D3's coefficients for Cr aren't steady in this crystal. As its lengths go from 85% to 102%, their change moves D3's energy by 104 meV per atom, by the program s-dftd3. In our tests of HSE06+D3, crystals in which it moved by over 8 meV per atom typically came out 2% larger in volume than in r²SCAN+rVV10, and others 3% smaller. So this cell and its energy may be false.", "D3's coefficients change steeply with this crystal's size, which may have given it a false cell, energy, modulus or magnetic order."]}}, "run_times": {"this_calculation": ["PBE+D3 single point, 25 runs (spin-polarised): from 3 s (6 atoms, 60 k-points) to 14 s (12 atoms, 192 k-points) on 4 vCPUs (AMD EPYC), summing to 2.7 min.", "PBE+D3 single point, 3 runs (spin-polarised): from 5 s (12 atoms, 192 k-points) to 13 s (24 atoms, 96 k-points) on 16 vCPUs, summing to 25 s.", "PBE+D3 relaxation, 2 runs (6 atoms, spin-polarised): 5 s (144 k-points, 2 steps) and 7 s (60 k-points, 8 steps) on 4 vCPUs (AMD EPYC).", "PBE+D3 relaxation, 4 runs (spin-polarised): from 8 s (12 atoms, 96 k-points, 7 steps) to 16 s (24 atoms, 48 k-points, 6 steps) on 16 vCPUs, summing to 51 s.", "PBE+D3 single point with band energies, 2 runs (12 atoms, 192 k-points, spin-polarised): 17 s (bands at 29 k-points) and 33 s (bands at 116 k-points) on 16 vCPUs (Intel Xeon).", "s-dftd3, D3 dispersion energies at several volumes (6 atoms): 1 s on 4 vCPUs (AMD EPYC).", "Together these used 45 vCPU-minutes."]}}